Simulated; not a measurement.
{"formula": "LaPtAl2Ge", "space_group": "I4mm", "property": "electric field gradients and quadrupole couplings", "method": {"name": "r²SCAN", "program": "dft", "known_error": "These runs use's own PAW data, which differ from the ground state's."}, "notes": ["The gradients are for atoms at rest. Vzz is the tensor's principal value of largest size. A coupling is the size of eQVzz/h, for the isotope's tabulated quadrupole moment Q (Stone, IAEA, INDC(NDS)-0833, 2021).", "Spin–orbit coupling is left out, which can move the gradients at and beside Pt. In our tests it moved some heavy elements' by next to nothing, and Bi's in Bi₂Se₃ by over half.", "We haven't compared a gradient at Pt with measurement, so the known error doesn't cover it."], "caution": "Some of these results are doubtful; see the notes after them.", "values": {"sites": {"La": {"Vzz_1e21_V_per_m2": 5.09, "asymmetry": 0.0, "isotope": "139La", "quadrupole_coupling_size_MHz": 25.3, "highest_NQR_line_MHz": 5.43}, "Pt": {"Vzz_1e21_V_per_m2": -2.93, "asymmetry": 0.0, "Vzz_axis": "along c (towards a neighbouring Ge)"}, "Al": {"Vzz_1e21_V_per_m2": 3.59, "asymmetry": 0.6, "isotope": "27Al", "quadrupole_coupling_size_MHz": 12.7, "highest_NQR_line_MHz": 3.6}, "Ge": {"Vzz_1e21_V_per_m2": -1.57, "asymmetry": 0.0, "isotope": "73Ge", "quadrupole_coupling_size_MHz": 7.42, "highest_NQR_line_MHz": 1.24}}}, "structure": {"cell": {"a": 4.304, "c": 10.809}, "sites": [["La", "2a", 0, 0, 0], ["Pt", "2a", 0, 0, 0.3476], ["Al", "4b", 0, 0.5, 0.2389], ["Ge", "2a", 0, 0, 0.579]], "relaxed_in": "r²SCAN", "starting_structure": "a calculated one from the Open Quantum Materials Database"}, "ground_state": {"method": "r²SCAN", "program": "dft", "energy_above_hull_meV_per_atom": 0, "magnetic_order": "none"}, "notes_on_the_results": {"notes": ["At Pt, a coarser mesh of k-points changes the gradient by 5%.", "By Löwdin's projections in the DFT code, Pt's d orbitals hold 9.01 electrons, and dxy + dx²−y² − (dxz + dyz)/2 − dz² is +0.04, with z along the axis of Vzz. These counts move charge from anions to cations, so they compare only between sites with like neighbours, and to about 0.03 electron. A positive imbalance makes Vzz more positive, but uneven p orbitals, which aren't counted, often outweigh it.", "The gradient at Pt is what is left of large parts that cancel.", "At La, Al and Ge, a coarser mesh of k-points may change the gradient by up to a quarter, or by 0.04 × 10²¹ V/m² where it is small."]}, "run_times": {"this_property": ["r²SCAN single point with electric field gradients (5 atoms, 4,000 k-points): 59 s on 4 vCPUs (Intel Xeon).", "r²SCAN single point with electric field gradients on a coarser k-mesh as a check (5 atoms, 1,944 k-points): 42 s on 4 vCPUs (Intel Xeon).", "r²SCAN single point (5 atoms, 864 k-points): 16 s on 4 vCPUs (AMD EPYC).", "Together these used 7.8 vCPU-minutes."]}}